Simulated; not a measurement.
{"material": "amorphous Ti₀.₇Hf₀.₃O₂ on Si", "family": "amorphous insulators on silicon, germanium and other cubic channels", "design": {"channel": "Si", "host": "Ti", "guest": "Hf", "share": 0.3, "nitrogen": 0}, "what": "one periodic stack of amorphous Ti₀.₇Hf₀.₃O₂ and Si(001), with two interfaces", "formula": "Hf11Ti26O90Si88", "method": "A stack is periodic, with two abrupt interfaces on Si(001), and has no native oxide, interlayer, hydrogen or fixed charge. The insulator has just enough extra anions to take the electrons of the faces' cut bonds. The insulator was melted and quenched between the faces by the learned potential PET-MAD, with every mass set to 25 u, under restraints that keep the channel whole, its back bonds free of anions, the anions apart and the film unpolarised. Then r²SCAN relaxed it for up to about eight steps at one k-point, with the channel's inner planes held, and lined up the two sides by the potentials at their atoms. The insulator's edges are medians over 6 cells of the glass alone, which PET-MAD quenched and r²SCAN relaxed. They are from PBE0 with 1/ε∞ of exact exchange, in one snapshot of PET-MAD's zero-point and 300 K vibrations. The channel's edges are HSE06's at r²SCAN's lattice, with the valence edge raised as spin–orbit coupling raises r²SCAN's. The code is our DFT code, but for the channel's lattice and spin–orbit shift and the glass's ε∞, which are VASP's.", "check_against_measurements": {"summary": "This method failed its check, against internal photoemission from one group on 12 channels and photoemission from seven groups on silicon. Between channels, a change in the insulator's conduction edge over the channel's valence edge was 0.68 eV off (root mean square), where 0.5 was allowed and predicting no change gives 0.70. A change of insulator was 0.69 eV off for electrons, against 0.64, and 0.87 for holes, against 0.92. Without silica, both were about twice as far off as predicting no change. Against internal photoemission, the conduction edges of insulators other than silica lay 0.5 eV too low on silicon, on average, and 0.5 eV too high on germanium. Barriers for holes were 0.7 eV too high on average, and Al₂O₃'s and HfO₂'s on silicon 0.9 to 2.3 eV too high. Nine of the alloy channels weren't compared, SiGe among them. The channel's gap, which the barrier for electrons subtracts, is unchecked, as are the density, the permittivity and the bonds.", "properties": {}}, "caveats": ["The potential feels no long-range field, and it sets where the ions near the interface end up, and so the interface's dipole. Melting eight pairs again in r²SCAN moved their mean barriers by up to 0.7 eV, and the standard errors leave that out.", "A stack has a gap if r²SCAN gives it over 0.3 eV at its one k-point. The others are averaged in, and the mean is unsound if they are the majority.", "By our own rule, a cell is partly crystallised if its cations' strongest Bragg peak is over half a perfect crystal's. Glassy ones have 0.15 to 0.4 of it, and some lie between.", "The hybrid's gaps of these glasses can miss those of real films by about 2 eV either way. Silica's is 9.9 eV against a measured 8.9 (Afanas'ev and Stesmans, 2000)."], "against_photoemission": "This very pair wasn't compared. In the check's TiO₂ on Si, the barrier for holes is 1.13 eV above one group's measured value. This design may miss by another amount.", "this_stack": {"electron_barrier_ev": 0.486, "hole_barrier_ev": 3.313, "r2scan_gap_at_one_k_point_ev": 0.612}, "mean_of_all_stacks": {"electron_barrier_ev": 0.299, "hole_barrier_ev": 3.501, "percent_with_a_gap": 60.0}, "partly_crystallised": false, "strongest_bragg_peak_of_the_cations": 0.232, "mean_atom_of_the_channel_faces": {"bonds_to_insulator_anions": 2.0, "bonds_to_insulator_cations": 0.062, "bonds_along_the_face": 0.0, "share_with_under_four_bonds": 0.0}, "largest_force_left_ev_angstrom": 0.046, "quench_ps": 13.8, "structure_from_learned_potential": {"lattice_angstrom": [[10.88, 0.0, 0.0], [0.0, 10.88, 0.0], [0.0, 0.0, 29.926]], "sites_fractional": [["Si", 0.9634, 0.9844, 0.4547], ["Si", 0.274, 0.2694, 0.4575], ["Si", 0.9736, 0.4786, 0.4521], ["Si", 0.2584, 0.7721, 0.449], ["Si", 0.478, 0.9686, 0.4552], ["Si", 0.7592, 0.2756, 0.4542], ["Si", 0.4765, 0.4819, 0.4606], ["Si", 0.7584, 0.7742, 0.455], ["Si", 0.1247, 0.3703, 0.4112], ["Si", 0.3786, 0.1253, 0.4122], ["Si", 0.1144, 0.8837, 0.4083], ["Si", 0.3715, 0.6209, 0.4112], ["Si", 0.6177, 0.3826, 0.4106], ["Si", 0.865, 0.1291, 0.4094], ["Si", 0.6209, 0.8736, 0.4071], ["Si", 0.8684, 0.6276, 0.4104], ["Si", 0.9993, 0.2474, 0.3645], ["Si", 0.2492, 0.0046, 0.3647], ["Si", 0.9977, 0.7487, 0.364], ["Si", 0.2469, 0.4979, 0.3647], ["Si", 0.5007, 0.2493, 0.3649], ["Si", 0.746, 0.0009, 0.3632], ["Si", 0.4972, 0.7442, 0.3639], ["Si", 0.7464, 0.5017, 0.3642], ["Si", 0.125, 0.125, 0.3181], ["Si", 0.375, 0.375, 0.3181], ["Si", 0.125, 0.625, 0.3181], ["Si", 0.375, 0.875, 0.3181], ["Si", 0.625, 0.125, 0.3181], ["Si", 0.875, 0.375, 0.3181], ["Si", 0.625, 0.625, 0.3181], ["Si", 0.875, 0.875, 0.3181], ["Si", 0.0, 0.0, 0.2727], ["Si", 0.25, 0.25, 0.2727], ["Si", 0.0, 0.5, 0.2727], ["Si", 0.25, 0.75, 0.2727], ["Si", 0.5, 0.0, 0.2727], ["Si", 0.75, 0.25, 0.2727], ["Si", 0.5, 0.5, 0.2727], ["Si", 0.75, 0.75, 0.2727], ["Si", 0.125, 0.375, 0.2272], ["Si", 0.375, 0.125, 0.2272], ["Si", 0.125, 0.875, 0.2272], ["Si", 0.375, 0.625, 0.2272], ["Si", 0.625, 0.375, 0.2272], ["Si", 0.875, 0.125, 0.2272], ["Si", 0.625, 0.875, 0.2272], ["Si", 0.875, 0.625, 0.2272], ["Si", 0.0, 0.25, 0.1818], ["Si", 0.25, 0.0, 0.1818], ["Si", 0.0, 0.75, 0.1818], ["Si", 0.25, 0.5, 0.1818], ["Si", 0.5, 0.25, 0.1818], ["Si", 0.75, 0.0, 0.1818], ["Si", 0.5, 0.75, 0.1818], ["Si", 0.75, 0.5, 0.1818], ["Si", 0.125, 0.125, 0.1363], ["Si", 0.375, 0.375, 0.1363], ["Si", 0.125, 0.625, 0.1363], ["Si", 0.375, 0.875, 0.1363], ["Si", 0.625, 0.125, 0.1363], ["Si", 0.875, 0.375, 0.1363], ["Si", 0.625, 0.625, 0.1363], ["Si", 0.875, 0.875, 0.1363], ["Si", 0.007, 0.9954, 0.0899], ["Si", 0.2486, 0.2486, 0.0914], ["Si", 0.0035, 0.5039, 0.0911], ["Si", 0.2507, 0.749, 0.0878], ["Si", 0.5049, 0.9972, 0.0895], ["Si", 0.7514, 0.245, 0.0917], ["Si", 0.5035, 0.5016, 0.0906], ["Si", 0.7517, 0.7479, 0.0877], ["Si", 0.1305, 0.3809, 0.0467], ["Si", 0.3752, 0.1241, 0.047], ["Si", 0.1291, 0.8754, 0.0393], ["Si", 0.3864, 0.6283, 0.0428], ["Si", 0.6284, 0.3713, 0.0473], ["Si", 0.8814, 0.1233, 0.0471], ["Si", 0.6287, 0.8751, 0.0399], ["Si", 0.8884, 0.627, 0.0421], ["Si", 0.9868, 0.2705, 0.0044], ["Si", 0.2795, 0.9861, 0.9969], ["Si", 0.9865, 0.7729, 0.9898], ["Si", 0.2829, 0.4783, 0.0018], ["Si", 0.4813, 0.2664, 0.0031], ["Si", 0.7814, 0.9841, 0.9987], ["Si", 0.4825, 0.7725, 0.9917], ["Si", 0.7785, 0.4725, 0.005], ["O", 0.7597, 0.4874, 0.8736], ["Ti", 0.8026, 0.7513, 0.8108], ["O", 0.1356, 0.382, 0.656], ["O", 0.9227, 0.505, 0.7372], ["Hf", 0.8815, 0.3408, 0.8816], ["O", 0.5681, 0.6616, 0.7032], ["O", 0.5557, 0.5788, 0.6107], ["O", 0.1554, 0.0427, 0.7656], ["O", 0.917, 0.9642, 0.6239], ["O", 0.0108, 0.5253, 0.5019], ["O", 0.4442, 0.9466, 0.8258], ["O", 0.2233, 0.2987, 0.8958], ["O", 0.6829, 0.7314, 0.4991], ["Hf", 0.5028, 0.311, 0.7352], ["Hf", 0.2605, 0.6641, 0.8186], ["O", 0.1006, 0.3165, 0.7449], ["Ti", 0.0187, 0.9197, 0.7571], ["O", 0.1112, 0.6288, 0.8609], ["Ti", 0.6299, 0.3564, 0.8536], ["Ti", 0.8192, 0.3889, 0.7032], ["O", 0.8954, 0.0297, 0.7331], ["Ti", 0.9992, 0.505, 0.7934], ["O", 0.7684, 0.5337, 0.5532], ["O", 0.1883, 0.0976, 0.8522], ["O", 0.5354, 0.5319, 0.5074], ["O", 0.6265, 0.2289, 0.6007], ["O", 0.2322, 0.5392, 0.956], ["Ti", 0.0601, 0.8047, 0.8811], ["O", 0.799, 0.5575, 0.6707], ["O", 0.7226, 0.7789, 0.5831], ["Hf", 0.2508, 0.9477, 0.8173], ["Hf", 0.1166, 0.203, 0.7981], ["Hf", 0.4135, 0.7517, 0.7227], ["O", 0.7098, 0.5452, 0.9649], ["O", 0.535, 0.9877, 0.5041], ["O", 0.1898, 0.7284, 0.4943], ["O", 0.4338, 0.7016, 0.8459], ["O", 0.2891, 0.8044, 0.7719], ["O", 0.0932, 0.1809, 0.5902], ["Ti", 0.3476, 0.3208, 0.8534], ["Ti", 0.186, 0.4333, 0.7163], ["O", 0.8755, 0.8737, 0.984], ["Ti", 0.1382, 0.5653, 0.6273], ["O", 0.0831, 0.8513, 0.8109], ["O", 0.5069, 0.9926, 0.6089], ["O", 0.7457, 0.0509, 0.9519], ["Ti", 0.5118, 0.8376, 0.881], ["O", 0.0676, 0.2052, 0.9661], ["Hf", 0.9441, 0.6807, 0.6982], ["O", 0.2381, 0.8241, 0.8679], ["O", 0.988, 0.6846, 0.631], ["O", 0.8925, 0.8454, 0.858], ["O", 0.5348, 0.1917, 0.961], ["O", 0.7675, 0.2919, 0.8235], ["O", 0.7445, 0.0723, 0.8605], ["O", 0.3039, 0.5247, 0.622], ["O", 0.0253, 0.4677, 0.5893], ["Ti", 0.8823, 0.806, 0.6043], ["O", 0.5481, 0.4069, 0.7958], ["O", 0.3679, 0.749, 0.6587], ["O", 0.6974, 0.2266, 0.5], ["Ti", 0.633, 0.5589, 0.6661], ["O", 0.1501, 0.5531, 0.7734], ["O", 0.4026, 0.6051, 0.769], ["O", 0.897, 0.6151, 0.819], ["O", 0.3828, 0.3718, 0.9868], ["Ti", 0.1439, 0.7997, 0.5468], ["O", 0.7005, 0.0538, 0.671], ["Ti", 0.9001, 0.0256, 0.8684], ["Ti", 0.3881, 0.6645, 0.6088], ["Ti", 0.7384, 0.1908, 0.5583], ["Hf", 0.7777, 0.1317, 0.7854], ["O", 0.054, 0.8375, 0.7085], ["O", 0.8726, 0.3619, 0.9881], ["O", 0.9497, 0.0878, 0.812], ["O", 0.9634, 0.1762, 0.8921], ["O", 0.9923, 0.4432, 0.9161], ["O", 0.8159, 0.8038, 0.6714], ["Ti", 0.9051, 0.4524, 0.5433], ["Ti", 0.5233, 0.581, 0.8103], ["O", 0.3729, 0.3762, 0.4722], ["O", 0.2452, 0.0489, 0.9491], ["O", 0.8665, 0.3771, 0.4719], ["O", 0.0089, 0.0528, 0.5003], ["O", 0.2131, 0.7014, 0.5891], ["O", 0.0308, 0.7375, 0.9392], ["Ti", 0.623, 0.6316, 0.5467], ["O", 0.2976, 0.26, 0.8014], ["O", 0.3448, 0.3956, 0.7203], ["O", 0.8016, 0.2643, 0.7395], ["O", 0.2042, 0.9569, 0.5494], ["O", 0.2202, 0.2048, 0.5024], ["O", 0.5342, 0.9829, 0.9056], ["O", 0.8827, 0.2912, 0.5645], ["O", 0.2984, 0.4851, 0.8488], ["Ti", 0.63, 0.126, 0.9167], ["O", 0.8829, 0.7829, 0.7594], ["O", 0.3771, 0.8768, 0.9843], ["O", 0.8932, 0.3067, 0.658], ["O", 0.1244, 0.5908, 0.6884], ["O", 0.3653, 0.8711, 0.4612], ["O", 0.4788, 0.1922, 0.6856], ["O", 0.0457, 0.9662, 0.9041], ["Hf", 0.6539, 0.6048, 0.9072], ["O", 0.5, 0.2497, 0.8676], ["Ti", 0.1311, 0.1021, 0.5385], ["Ti", 0.1316, 0.1281, 0.9151], ["Hf", 0.593, 0.9091, 0.5604], ["O", 0.5809, 0.155, 0.7708], ["O", 0.4846, 0.7459, 0.5602], ["Ti", 0.8403, 0.9691, 0.6776], ["O", 0.8635, 0.8772, 0.4675], ["O", 0.5355, 0.503, 0.8731], ["O", 0.704, 0.9463, 0.788], ["O", 0.6317, 0.4049, 0.698], ["O", 0.657, 0.6652, 0.7946], ["O", 0.5188, 0.7309, 0.9397], ["O", 0.711, 0.2793, 0.906], ["Hf", 0.1584, 0.4833, 0.9006], ["Ti", 0.0209, 0.311, 0.6187], ["O", 0.4917, 0.9118, 0.7302], ["Ti", 0.5679, 0.1178, 0.6427], ["Ti", 0.5479, 0.9879, 0.7789], ["O", 0.6633, 0.7688, 0.8729], ["O", 0.9813, 0.8017, 0.5538], ["O", 0.0151, 0.3611, 0.828], ["O", 0.7381, 0.0297, 0.5605]]}, "structure_after_r2scan": {"lattice_angstrom": [[10.88, 0.0, 0.0], [0.0, 10.88, 0.0], [0.0, 0.0, 29.926]], "sites_fractional": [["Si", 0.9653, 0.9857, 0.4541], ["Si", 0.276, 0.2734, 0.4569], ["Si", 0.9753, 0.483, 0.4511], ["Si", 0.2615, 0.7763, 0.4489], ["Si", 0.4784, 0.9728, 0.454], ["Si", 0.7613, 0.2794, 0.4539], ["Si", 0.4777, 0.484, 0.4589], ["Si", 0.7577, 0.7798, 0.4555], ["Si", 0.1258, 0.3731, 0.4112], ["Si", 0.3787, 0.1286, 0.412], ["Si", 0.116, 0.8848, 0.4083], ["Si", 0.3727, 0.6245, 0.411], ["Si", 0.6194, 0.3841, 0.4102], ["Si", 0.8668, 0.1315, 0.4098], ["Si", 0.6207, 0.8766, 0.4069], ["Si", 0.867, 0.631, 0.411], ["Si", 0.0008, 0.249, 0.3643], ["Si", 0.2503, 0.0057, 0.3644], ["Si", 0.9981, 0.75, 0.364], ["Si", 0.2488, 0.4998, 0.3644], ["Si", 0.5017, 0.2503, 0.3644], ["Si", 0.7478, 0.0024, 0.3631], ["Si", 0.4987, 0.7458, 0.3634], ["Si", 0.7481, 0.5034, 0.3638], ["Si", 0.125, 0.125, 0.3181], ["Si", 0.375, 0.375, 0.3181], ["Si", 0.125, 0.625, 0.3181], ["Si", 0.375, 0.875, 0.3181], ["Si", 0.625, 0.125, 0.3181], ["Si", 0.875, 0.375, 0.3181], ["Si", 0.625, 0.625, 0.3181], ["Si", 0.875, 0.875, 0.3181], ["Si", 0.0, 0.0, 0.2727], ["Si", 0.25, 0.25, 0.2727], ["Si", 0.0, 0.5, 0.2727], ["Si", 0.25, 0.75, 0.2727], ["Si", 0.5, 0.0, 0.2727], ["Si", 0.75, 0.25, 0.2727], ["Si", 0.5, 0.5, 0.2727], ["Si", 0.75, 0.75, 0.2727], ["Si", 0.125, 0.375, 0.2272], ["Si", 0.375, 0.125, 0.2272], ["Si", 0.125, 0.875, 0.2272], ["Si", 0.375, 0.625, 0.2272], ["Si", 0.625, 0.375, 0.2272], ["Si", 0.875, 0.125, 0.2272], ["Si", 0.625, 0.875, 0.2272], ["Si", 0.875, 0.625, 0.2272], ["Si", 0.0, 0.25, 0.1818], ["Si", 0.25, 0.0, 0.1818], ["Si", 0.0, 0.75, 0.1818], ["Si", 0.25, 0.5, 0.1818], ["Si", 0.5, 0.25, 0.1818], ["Si", 0.75, 0.0, 0.1818], ["Si", 0.5, 0.75, 0.1818], ["Si", 0.75, 0.5, 0.1818], ["Si", 0.125, 0.125, 0.1363], ["Si", 0.375, 0.375, 0.1363], ["Si", 0.125, 0.625, 0.1363], ["Si", 0.375, 0.875, 0.1363], ["Si", 0.625, 0.125, 0.1363], ["Si", 0.875, 0.375, 0.1363], ["Si", 0.625, 0.625, 0.1363], ["Si", 0.875, 0.875, 0.1363], ["Si", 0.0064, 0.9953, 0.0906], ["Si", 0.2492, 0.2468, 0.0916], ["Si", 0.0043, 0.5019, 0.0911], ["Si", 0.2511, 0.7478, 0.0886], ["Si", 0.5044, 0.9955, 0.0898], ["Si", 0.7515, 0.2445, 0.0922], ["Si", 0.5039, 0.4996, 0.0908], ["Si", 0.7517, 0.7462, 0.0883], ["Si", 0.1287, 0.3758, 0.0466], ["Si", 0.3737, 0.1204, 0.047], ["Si", 0.1274, 0.873, 0.0409], ["Si", 0.3827, 0.6241, 0.0433], ["Si", 0.627, 0.3675, 0.0474], ["Si", 0.8792, 0.1208, 0.0477], ["Si", 0.6255, 0.8696, 0.0406], ["Si", 0.8856, 0.6236, 0.0427], ["Si", 0.9834, 0.2669, 0.0047], ["Si", 0.276, 0.9809, 0.9983], ["Si", 0.9845, 0.7704, 0.9932], ["Si", 0.281, 0.4724, 0.0027], ["Si", 0.4805, 0.2616, 0.0036], ["Si", 0.7787, 0.9785, 0.0015], ["Si", 0.4772, 0.767, 0.993], ["Si", 0.7761, 0.4691, 0.0057], ["O", 0.7522, 0.4755, 0.8742], ["Ti", 0.8149, 0.7147, 0.8135], ["O", 0.1352, 0.3746, 0.6552], ["O", 0.9239, 0.493, 0.7305], ["Hf", 0.8781, 0.3294, 0.8803], ["O", 0.5639, 0.6532, 0.7044], ["O", 0.555, 0.5781, 0.6086], ["O", 0.1521, 0.0308, 0.7651], ["O", 0.9197, 0.9581, 0.6253], ["O", 0.0131, 0.531, 0.5011], ["O", 0.4424, 0.9378, 0.8255], ["O", 0.2223, 0.2869, 0.8959], ["O", 0.6812, 0.7469, 0.5015], ["Hf", 0.503, 0.3032, 0.7321], ["Hf", 0.258, 0.654, 0.8198], ["O", 0.0925, 0.3183, 0.7472], ["Ti", 0.0177, 0.9093, 0.7587], ["O", 0.1159, 0.6257, 0.8651], ["Ti", 0.6262, 0.3428, 0.8534], ["Ti", 0.8144, 0.3825, 0.6982], ["O", 0.8959, 0.0203, 0.7323], ["Ti", 0.0037, 0.4682, 0.7861], ["O", 0.7723, 0.5384, 0.5514], ["O", 0.1797, 0.0873, 0.8519], ["O", 0.5398, 0.5364, 0.5055], ["O", 0.6354, 0.2328, 0.601], ["O", 0.228, 0.5281, 0.9562], ["Ti", 0.059, 0.7923, 0.8845], ["O", 0.7923, 0.5524, 0.6681], ["O", 0.7265, 0.7793, 0.5845], ["Hf", 0.2501, 0.9378, 0.8183], ["Hf", 0.1138, 0.1892, 0.7979], ["Hf", 0.4081, 0.744, 0.7225], ["O", 0.7055, 0.538, 0.9648], ["O", 0.5397, 0.9949, 0.5026], ["O", 0.1936, 0.7291, 0.4944], ["O", 0.4325, 0.6875, 0.8463], ["O", 0.285, 0.7934, 0.7729], ["O", 0.0949, 0.1773, 0.5894], ["Ti", 0.3444, 0.3096, 0.8532], ["Ti", 0.1842, 0.4255, 0.7133], ["O", 0.8751, 0.872, 0.9851], ["Ti", 0.1433, 0.5625, 0.6258], ["O", 0.0801, 0.8443, 0.8121], ["O", 0.5135, 0.9921, 0.6051], ["O", 0.7375, 0.0453, 0.9551], ["Ti", 0.508, 0.825, 0.8824], ["O", 0.0589, 0.2012, 0.9646], ["Hf", 0.9442, 0.6729, 0.6978], ["O", 0.2391, 0.818, 0.8684], ["O", 0.9887, 0.678, 0.6315], ["O", 0.8932, 0.818, 0.8596], ["O", 0.5297, 0.1873, 0.9603], ["O", 0.7658, 0.2791, 0.8221], ["O", 0.74, 0.0528, 0.8634], ["O", 0.3065, 0.5235, 0.6202], ["O", 0.0317, 0.4655, 0.5873], ["Ti", 0.8855, 0.8014, 0.6043], ["O", 0.5458, 0.3957, 0.794], ["O", 0.3689, 0.7479, 0.6577], ["O", 0.6978, 0.2339, 0.5003], ["Ti", 0.6274, 0.5552, 0.6646], ["O", 0.1463, 0.5433, 0.7739], ["O", 0.4005, 0.5962, 0.7686], ["O", 0.907, 0.5763, 0.8165], ["O", 0.3836, 0.369, 0.9874], ["Ti", 0.1471, 0.8014, 0.5461], ["O", 0.6991, 0.0488, 0.6706], ["Ti", 0.8952, 0.0104, 0.8675], ["Ti", 0.3888, 0.6684, 0.6069], ["Ti", 0.7432, 0.1932, 0.5572], ["Hf", 0.7751, 0.1257, 0.7817], ["O", 0.0542, 0.8232, 0.7108], ["O", 0.8705, 0.3595, 0.9882], ["O", 0.9423, 0.0741, 0.8111], ["O", 0.953, 0.1613, 0.8918], ["O", 0.9895, 0.4318, 0.9144], ["O", 0.816, 0.7965, 0.6726], ["Ti", 0.9081, 0.455, 0.5409], ["Ti", 0.5207, 0.5665, 0.8095], ["O", 0.3746, 0.3799, 0.4726], ["O", 0.237, 0.0423, 0.9504], ["O", 0.8688, 0.3814, 0.4721], ["O", 0.0124, 0.053, 0.5002], ["O", 0.2131, 0.703, 0.5897], ["O", 0.0329, 0.7328, 0.9429], ["Ti", 0.6236, 0.6319, 0.546], ["O", 0.2925, 0.2457, 0.8016], ["O", 0.3417, 0.3857, 0.7193], ["O", 0.7973, 0.2595, 0.7361], ["O", 0.2094, 0.9568, 0.5492], ["O", 0.2241, 0.2075, 0.5023], ["O", 0.5293, 0.9704, 0.9068], ["O", 0.8882, 0.2928, 0.5627], ["O", 0.2932, 0.4732, 0.8478], ["Ti", 0.6257, 0.1135, 0.918], ["O", 0.8808, 0.765, 0.7619], ["O", 0.3735, 0.8726, 0.9845], ["O", 0.8916, 0.3002, 0.6542], ["O", 0.1331, 0.5854, 0.6876], ["O", 0.3667, 0.8752, 0.4634], ["O", 0.4791, 0.1855, 0.6825], ["O", 0.0412, 0.9566, 0.9042], ["Hf", 0.6411, 0.5896, 0.9079], ["O", 0.4961, 0.236, 0.8659], ["Ti", 0.1361, 0.1016, 0.537], ["Ti", 0.1243, 0.1195, 0.9156], ["Hf", 0.6026, 0.9098, 0.5565], ["O", 0.5759, 0.1516, 0.7684], ["O", 0.4867, 0.7496, 0.5603], ["Ti", 0.8373, 0.9618, 0.6777], ["O", 0.8646, 0.8806, 0.4683], ["O", 0.5267, 0.484, 0.8725], ["O", 0.6982, 0.9496, 0.7846], ["O", 0.6278, 0.3991, 0.6947], ["O", 0.6619, 0.6432, 0.7974], ["O", 0.5097, 0.7195, 0.9409], ["O", 0.7069, 0.2666, 0.9043], ["Hf", 0.1563, 0.4716, 0.9009], ["Ti", 0.021, 0.3078, 0.6153], ["O", 0.4864, 0.9026, 0.7302], ["Ti", 0.5717, 0.1156, 0.6394], ["Ti", 0.5422, 0.9849, 0.7778], ["O", 0.658, 0.7546, 0.8755], ["O", 0.9846, 0.8006, 0.5542], ["O", 0.0155, 0.3386, 0.8284], ["O", 0.7464, 0.0318, 0.5591]]}, "definitions": "The barrier for holes is the channel's valence edge less the insulator's, and that for electrons is the insulator's conduction edge less the channel's. By our own rule, the glass's valence edge passes over one filled level for every 20 anions, which in oxides usually puts it 0.2 to 0.7 eV under the highest, and with nitrogen can put it further. Its conduction edge passes over up to as many empty levels that are spread over fewer than ten atoms.", "run_times": ["r²SCAN and HSE06 on the channel's crystal in our DFT code (8 atoms): 26 s on 16 vCPUs (Intel Xeon).", "melt, quench and vibrations of the glass with PET-MAD, 6 runs (102 atoms): 1,561 to 2,541 s each on 4 vCPUs (AMD EPYC).", "r²SCAN relaxation of the glass in our DFT code, 6 runs (102 atoms): 176 to 588 s each on 16 vCPUs (AMD EPYC).", "levels of the glass in our DFT code, once with HSE06 and twice with dielectric-dependent PBE0, 6 runs (102 atoms): 340 to 670 s each on 16 vCPUs (AMD EPYC).", "melt and quench of the insulator on the channel with PET-MAD, 10 runs (215 atoms): 969 to 2,404 s each on 16 vCPUs (AMD EPYC).", "r²SCAN relaxation of the stack in our DFT code, 10 runs (215 atoms): 167 to 380 s each on 16 vCPUs (AMD EPYC, Intel Xeon)."]}